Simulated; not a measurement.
{"formula": "SrMgAuGe2", "space_group": "I-4m2", "property": "Mössbauer parameters", "of": {"nucleus": "197Au"}, "method": {"name": "r²SCAN", "program": "dft", "known_error": "Those of linear gold(I) were 11 to 38% too small, and those of square-planar gold(III) up to 1.9 mm/s off, most of all where the measured one is near zero."}, "notes": ["Spin–orbit coupling is left out, which can move the gradients at and beside Au. In our tests it moved some heavy elements' by next to nothing, and Bi's in Bi₂Se₃ by over half.", "The line was fitted to shifts from −1.47 to +2.45 mm/s, so one outside that range may be further off."], "structure": {"cell": {"a": 4.389, "c": 11.261}, "sites": [["Sr", "2a", 0, 0, 0], ["Mg", "2c", 0, 0.5, 0.25], ["Au", "2d", 0, 0.5, 0.75], ["Ge", "4e", 0, 0, 0.3893]], "relaxed_in": "r²SCAN", "starting_structure": "a guess, made by putting other elements into a known structure and scaling its cell"}, "values": {"sites": {"Au": {"isomer_shift_mm_per_s": null, "quadrupole_splitting_mm_per_s": -0.6, "Vzz_1e21_V_per_m2": -5.63, "asymmetry": 0, "Vzz_axis": "along c"}}}, "ground_state": {"method": "r²SCAN", "program": "dft", "energy_above_hull_meV_per_atom": 18, "magnetic_order": "none"}, "notes_on_the_results": {"notes": ["The parameters are for atoms at rest. Velocities are for the γ ray of 77.3 keV. The splitting has the sign of eQVzz, for the ground level's tabulated quadrupole moment Q of +547 mb (Stone, IAEA, INDC(NDS)-0833, 2021).", "At Au the isomer shift comes out as +2.47 mm/s.", "At Au, a coarser mesh of k-points changes the quadrupole splitting by 0.04 mm/s.", "By Löwdin's projections in the DFT code, Au's d orbitals hold 9.65 electrons, and dxy + dx²−y² − (dxz + dyz)/2 − dz² is +0.03, with z along the axis of Vzz. These counts move charge from anions to cations, so they compare only between sites with like neighbours, and to about 0.03 electron. A positive imbalance makes Vzz more positive, but uneven p orbitals, which aren't counted, often outweigh it.", "The isomer shift is against a source in Pt, from the density at the nucleus by a straight line that is fitted to the measured shifts of 12 sites. It misses those by nearly a fifth of their range, so the shift isn't given as a value."]}, "run_times": {"this_property": ["r²SCAN single point with electric field gradients (5 atoms, 4,000 k-points): 87 s on 4 vCPUs (Intel Xeon).", "r²SCAN single point with electric field gradients on a coarser k-mesh as a check (5 atoms, 1,600 k-points): 40 s on 4 vCPUs (Intel Xeon).", "r²SCAN single point (5 atoms, 864 k-points): 22 s on 4 vCPUs (AMD EPYC).", "Together these used 9.9 vCPU-minutes."]}}